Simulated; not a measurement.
{"subject": "a clean grain boundary", "material": "Os (hcp)", "boundary": "(10-12)[1-210] symmetric tilt boundary", "method": "Plane-wave PAW DFT in our DFT code, at 0 K, without vibrations or spin–orbit coupling. The cell is a periodic bicrystal of 32 atoms, with two equivalent boundaries about 13 Å apart. r²SCAN relaxed its atoms (to 0.01 eV/Å, from a shaken start in place of the program's test for saddles) and its third vector, with the other two held at r²SCAN's bulk lattice. The boundary's energy is the bicrystal's excess over the perfect crystal, on the same k-points in the plane. The work of separation is the energy to part one boundary into two faces in the same repeat, so it has no plastic work and no larger reconstruction. The faces are as the cut leaves them, and may keep part of the boundary. r²SCAN relaxed the faces on a coarser mesh, and their energy is on the bicrystal's. The values in PBEsol and RPBE are single points on r²SCAN's structures, scaled evenly to each method's own bulk volume. The bicrystal's mesh has 192 k-points, a Gaussian smearing of 0.15 eV is extrapolated to none, and the smooth cutoff's middle is 540 eV in r²SCAN, 450 eV in PBEsol and 450 eV in RPBE. The search for lower electronic states was on for these energies.", "search": "Potentials only proposed the structures. 1,792 trials, many with annealing, varied the grains' slide and the boundary's number of atoms, in repeats of up to 4 coincidence cells. Most ran on the learned potential NEP89, and the learned potential PET-MAD ranked the best. The first two searches, which were independent, ended on the same energy. No other form came close on the potential, and r²SCAN relaxed this one. The cut is the weakest that the potential found among 16 flat and wavy ones, with the two weakest compared in r²SCAN.", "lab_check": "This sort missed its lab check, of clean boundaries in metals. The median of three of our higher-energy boundaries stood for a polycrystal. The energies were measured hot, and ours are at 0 K. Works of separation are unchecked.", "our_tests": "These are of samples from all our crystals. Of 62 boundaries searched again, about three times as long and from other seeds, 4 fell by 3 to 5% in energy and no other by over 1%. In 30, grains 1.7 times as thick changed the energy by 1.3% on average (at most 6.5%), and the excess volume by 0.03 Å (10% of its mean). Relaxing 13 again, with no symmetry and the program's own tolerances and test for saddles, left 12 within 0.5%, while one grain of the other transformed. On six, VASP's r²SCAN was within 3% of our DFT code's in the work of separation, and in the energy within 4%, or 0.003 J/m² for a twin of 0.02.", "geometry": {"relation": "The upper grain is the lower one turned by 180° about the boundary's normal.", "disorientation_deg": 85, "lower_grain's_directions": {"x": "[1-210]", "y": "[10-1-1]"}, "r²SCAN_lattice_constants_A": [2.738, 2.738, 4.318], "in_series": ["symmetric tilt about [1-210], at 85° (the tilt angle, which is 0° on (0001))", "twins by 180° about the boundary's normal"]}, "boundary_energy_J_m2": {"r²SCAN": 1.31, "PBEsol": 1.334, "RPBE": 1.193}, "work_of_separation_J_m2": {"r²SCAN": 6.47, "PBEsol": 6.87, "RPBE": 5.59}, "agreement": "The methods agree on the sign of the boundary's energy, and span 11% of r²SCAN's value. The methods agree on the sign of the work of separation, and span 20% of r²SCAN's value.", "r²SCAN_form": {"about": "A bond joins atoms within 3.28 Å. An atom is disturbed if its nearest shells, of twelve or more atoms, lie, as a root mean square, over a tenth of the shortest bond from their places in either grain. A hole's radius is the distance from its middle to the nearest nucleus. Counts are for one boundary.", "excess_volume_A3_per_A2": 0.09, "repeat_in_coincidence_cells": 1, "repeat's_area_A2": 17.6, "the_boundary's_plane_is": "a mirror", "disturbed_atoms_per_nm2": 11.4, "net_bonds_missing_per_nm2": 0.0, "bonds_cut_in_separation_per_nm2": 56.9, "shortest_distances_A": {"bicrystal": {"Os–Os": 2.56}, "bulk": {"Os–Os": 2.68}}, "roomiest_hole's_radius_A": {"bicrystal": 1.91, "bulk": 1.91}}, "r²SCAN_sites": {"about": "The 5 most disturbed of the boundary's unlike sites, and then the bulk's.", "columns": ["element", "height_over_the_boundary_A", "in_each_repeat", "bonds", "shortest_bond_A", "mean_bond_A", "voronoi_volume_A3", "bader_charge_e"], "rows": [["Os", 0.0, 1, 11, 2.56, 2.64, 13.4, -0.01], ["Os", 0.0, 1, 13, 2.63, 2.83, 15.4, 0.01], ["Os", 1.33, 2, 12, 2.66, 2.71, 14.1, -0.01], ["Os", 1.98, 2, 12, 2.56, 2.72, 14.1, 0.0], ["Os", 2.96, 2, 12, 2.63, 2.72, 14.2, -0.01], ["Os", "bulk", null, 12, 2.68, 2.71, 14.0, 0.0]]}, "r²SCAN_structure": {"about": "The relaxed bicrystal, in Cartesian Å. One boundary lies at z = 12.86, and the other at about 0.", "cell": [[2.738, 0.0, 0.0], [0.0, 6.413, 0.0], [0.0, 0.0, 25.724]], "atoms": ["Os 1.37 1.26 0.00", "Os 1.37 3.89 0.00", "Os 0.00 5.76 1.33", "Os 0.00 3.01 1.98", "Os 1.37 0.99 2.96", "Os 1.37 4.78 3.49", "Os 0.00 2.77 4.60", "Os 0.00 0.15 5.09", "Os 1.37 4.53 6.15", "Os 1.37 1.89 6.71", "Os 0.00 6.27 7.77", "Os 0.00 3.65 8.26", "Os 1.37 1.63 9.37", "Os 1.37 5.42 9.91", "Os 0.00 3.40 10.88", "Os 0.00 0.65 11.53", "Os 1.37 5.15 12.86", "Os 1.37 2.52 12.86", "Os 0.00 0.65 14.19", "Os 0.00 3.40 14.84", "Os 1.37 5.42 15.82", "Os 1.37 1.63 16.35", "Os 0.00 3.65 17.46", "Os 0.00 6.27 17.95", "Os 1.37 1.89 19.01", "Os 1.37 4.53 19.57", "Os 0.00 0.15 20.63", "Os 0.00 2.77 21.13", "Os 1.37 4.78 22.23", "Os 1.37 0.99 22.77", "Os 0.00 3.01 23.74", "Os 0.00 5.76 24.39"]}, "run_times": ["search for the boundary's low forms, on the learned potential NEP89 (in LAMMPS) and the learned potential PET-MAD, 2 runs: 412 to 428 s each on 16 vCPUs (Intel Xeon).", "r²SCAN relaxation of the bulk, in our DFT code (2 atoms): 34 s on 16 vCPUs (AMD EPYC).", "r²SCAN relaxation of one form of the boundary, with single points of it and of the perfect crystal, in our DFT code (32 atoms): 157 s on 8 vCPUs (AMD EPYC).", "r²SCAN single points of the bicrystal and the perfect crystal, in our DFT code (32 atoms): 265 s on 16 vCPUs (AMD EPYC).", "search for the weakest cut, on the learned potential PET-MAD (32 atoms): 58 s on 16 vCPUs (AMD EPYC).", "r²SCAN relaxation and single point of the cleaved cell, in our DFT code, 2 runs (32 atoms): 278 to 603 s each on 16 vCPUs (AMD EPYC).", "PBEsol relaxation of the bulk, in our DFT code (2 atoms): 21 s on 16 vCPUs (AMD EPYC).", "PBEsol single points of the bicrystal and the perfect crystal, in our DFT code (32 atoms): 139 s on 8 vCPUs (AMD EPYC).", "PBEsol single point of the cleaved cell, in our DFT code (32 atoms): 87 s on 16 vCPUs (AMD EPYC).", "RPBE relaxation of the bulk, in our DFT code (2 atoms): 18 s on 16 vCPUs (AMD EPYC).", "RPBE single points of the bicrystal and the perfect crystal, in our DFT code (32 atoms): 100 s on 8 vCPUs (AMD EPYC).", "RPBE single point of the cleaved cell, in our DFT code (32 atoms): 94 s on 16 vCPUs (AMD EPYC)."]}